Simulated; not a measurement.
{"formula": "Ag3MoO3F3", "space_group": "R3", "property": "spontaneous polarisation and its reversal", "method": {"name": "r²SCAN, by the Berry phase along a path from a relaxed non-polar structure, at 0 K", "program": "The DFT code, with our own scripts for that structure, the path, the branch and the barrier", "known_error": "No measurement tests this route's polarisation, but those of 22 ferroelectric phases were typically 28% from the measured ones in our tests."}, "notes": ["The polarisation by this route is the change from the reference, a non-polar structure halfway to the reversed crystal, on the one branch that the Berry phase follows over 6 points of a path from there to the crystal, which are interpolated and not relaxed. It is the charge that this route carries, and one that moves other atoms, or turns whole molecules, can give another size or the opposite sign.", "The reference was relaxed with its symmetry held, and is given with its own axes, origin and order of sites.", "The shifts of the crystal's sites run from the reference to the crystal, and are measured from the mean of the F atoms.", "The reference is the top of the path. Another route could be easier.", "The ideal field comes from the path's steepest slope of the energy against the polarisation, with the whole crystal turning over at once. Real crystals switch at far lower fields, by moving the walls between domains, if they don't break down first.", "References were sought only in the crystal's primitive cell. An antipolar order that needs a larger cell wasn't tried, and could lie far lower, even below the crystal.", "The remaining notes are on the crystal's structure and ground state.", "r²SCAN puts Cu's and Ag's filled d levels too high, so such a compound's gap is typically 0.8 to 1.5 eV too narrow, and can close."], "caution": "Some of these results are doubtful; see the notes after them.", "structure": {"cell": {"a": 5.918, "c": 13.725}, "sites": [["Ag", "3a", 0, 0, 0], ["Ag", "3a", 0, 0, 0.2258], ["Ag", "3a", 0, 0, 0.4858], ["Mo", "3a", 0, 0, 0.7522], ["O", "9b", 0.0285, 0.2842, 0.8062], ["F", "9b", 0.0928, 0.6929, 0.313]], "relaxed_in": "r²SCAN", "starting_structure": "a calculated one from the Open Quantum Materials Database"}, "values": {"spontaneous_polarisation_μC_per_cm2": null, "switching_barrier_upper_bound_meV_per_atom": 317, "polar_well_depth_upper_bound_meV_per_atom": null, "ideal_switching_field_upper_bound_MV_per_cm": 81.3, "polarisation_by_this_route_μC_per_cm2": 71.2, "its_components_along_the_axes_μC_per_cm2": {"c": -71.2}, "quanta_between_branches_μC_per_cm2": {"c": 158}, "shifts_along_the_polarisation_Å": {"Ag1": 1.19, "Ag2": 1.2, "Ag3": 0.73, "Mo": 0.83, "O": 0.09, "F": 0.0}, "reference_band_gap_eV": 0.82, "reference_energy_above_the_crystal_meV_per_atom": 317, "reference_structure": {"space_group": "R32", "cell": {"a": 6.173, "c": 12.631}, "sites": [["Ag", "3a", 0, 0, 0], ["Ag", "6c", 0, 0, 0.226], ["Mo", "3b", 0, 0, 0.5], ["O", "9e", 0.2821, 0, 0.5], ["F", "9d", 0.6322, 0, 0]]}}, "ground_state": {"method": "r²SCAN", "program": "dft", "energy_above_hull_meV_per_atom": 0, "magnetic_order": "none"}, "notes_on_the_results": {"notes": ["The polarisation is given as this route's and not as the crystal's, since a path with a barrier of over 300 meV per atom doesn't show that a field could reverse the crystal.", "The path has a gap at every point that was calculated.", "The reference lies so high that it says little of how firmly the crystal is polar, and no depth is given for the polar well.", "The search went on to far references, which take a large shear, or a shift of over 1.2 Å for some atom or 0.56 Å as a root mean square, but any that DFT was given couldn't be relaxed, or changed too far as it relaxed.", "Of three far references that were found, DFT was given only the nearest two."]}, "run_times": {"this_property": ["r²SCAN relaxation, 2 runs (10 atoms): 11 s (4×4×4 k-mesh, 7 steps) and 12 s (175 k-points, 2 steps) on 4 vCPUs (AMD EPYC).", "r²SCAN relaxation, 5 runs (10 atoms): from 9 s (120 k-points, 4 steps) to 26 s (4×4×4 k-mesh, 22 steps) on 16 vCPUs (AMD EPYC), summing to 89 s.", "r²SCAN single point, 2 runs (10 atoms): 13 s (7×7×7 k-mesh) and 17 s (288 k-points) on 4 vCPUs (AMD EPYC).", "r²SCAN single point with band energies, 2 runs (10 atoms, 175 k-points): 15 s (bands at 22 k-points) and 32 s (bands at 117 k-points) on 4 vCPUs (AMD EPYC).", "r²SCAN single point with Berry-phase polarisation, 6 runs (10 atoms, 8×8×8 k-mesh): 21 to 31 s each on 4 vCPUs (AMD EPYC), summing to 2.6 min.", "The learned potential PET-OMat, screening of polarisation-switching paths (10 atoms, 3 paths): 31 s on 4 vCPUs (AMD EPYC).", "Together these used 43 vCPU-minutes."]}}